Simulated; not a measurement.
{"formula": "C8H14N2O2", "space_group": "P-1", "property": "orbital make-up of the electronic states", "method": {"name": "r²SCAN+rVV10, with Löwdin's projections of the states", "program": "our DFT code", "known_error": "In our tests on 61 crystals, our DFT code and VASP agreed within 0.05 eV on a centre and 1 point on a share nine times in ten, but another choice of orbitals often changes a share by 10 to 60% of itself, and typically moves a centre by 0.1 eV, or by 0.3 for an early metal's d and 0.7 for a metal's p."}, "notes": ["Our DFT code projects the states on free atoms' orbitals, made orthogonal by Löwdin's method, and our own script averages over energy, so counts and shares are approximate.", "A shell's centre is the mean energy of the middle 80% of its filled states, over all its element's atoms, and its marks are the means around their 10% and 90% points. Its count includes its share of the bonds, so a formally empty shell has one too.", "What a shell has below the lowest energy that is counted, as in the 2s bands of N, O and F, is left out, so its count can be short.", "Energies are from the valence-band top, and states are counted down to −12 eV. A shell may have gaps between its marks, so its centre is a mean and needn't be a level. Weight in a distant band can pull a mark far out, and the centre too.", "The shares of the highest filled and the lowest empty state are means over any states that are degenerate with them. Those within 0.3 eV can differ, since a flatter band nearby can outweigh that state.", "The rest of the states lies in shells that aren't named, such as most elements' outer s, or in no orbital, as between the atoms.", "The remaining notes are on the crystal's structure and ground state.", "In a crystal of molecules, the gap in r²SCAN+rVV10 was typically 35 to 45% narrower than by G₀W₀ in our tests."], "values": {"filled_shells": {"C 2p": {"electrons_per_atom": 2.9, "centre_eV": -4.63, "lower_mark_eV": -8.6, "upper_mark_eV": -2.0}, "H 1s": {"electrons_per_atom": 0.7, "centre_eV": -4.81, "lower_mark_eV": -9.8, "upper_mark_eV": -2.4}, "O 2p": {"electrons_per_atom": 4.6, "centre_eV": -2.66, "lower_mark_eV": -6.8, "upper_mark_eV": -0.3}, "N 2p": {"electrons_per_atom": 2.9, "centre_eV": -5.5, "lower_mark_eV": -9.6, "upper_mark_eV": -0.2}}, "shares_within_0.3_eV_of_the_valence_band_top_percent": {"N 2p": 41, "O 2p": 31, "C 2p": 20, "H 1s": 7, "the rest": 2}, "shares_within_0.3_eV_of_the_conduction_band_bottom_percent": {"C 2p": 36, "N 2p": 34, "O 2p": 24, "H 1s": 2, "the rest": 4}, "shares_of_the_highest_filled_state_percent": {"O 2p": 37, "N 2p": 35, "C 2p": 22, "H 1s": 5, "the rest": 1}, "shares_of_the_lowest_empty_state_percent": {"C 2p": 36, "N 2p": 34, "O 2p": 23, "H 1s": 2, "the rest": 5}}, "structure": {"cell": {"a": 6.769, "b": 7.129, "c": 8.675, "alpha": 83.71, "beta": 84.57, "gamma": 83.69}, "sites": [["C", "2i", -0.0053, 0.007, 0.2294], ["C", "2i", 0.0785, 0.7076, 0.6217], ["C", "2i", 0.0798, 0.1355, 0.3305], ["C", "2i", 0.2084, 0.3001, 0.9677], ["C", "2i", 0.2727, 0.2135, 0.2534], ["C", "2i", 0.3061, 0.5215, 0.1384], ["C", "2i", 0.363, 0.5083, 0.2975], ["C", "2i", 0.4421, 0.0594, 0.2248], ["H", "2i", 0.0323, 0.6324, 0.5303], ["H", "2i", 0.0733, 0.91, 0.869], ["H", "2i", 0.0491, 0.3171, 0.9519], ["H", "2i", 0.1223, 0.0663, 0.7012], ["H", "2i", 0.1124, 0.6056, 0.7214], ["H", "2i", 0.1061, 0.8996, 0.1846], ["H", "2i", 0.129, 0.0505, 0.4352], ["H", "2i", 0.2169, 0.7681, 0.5775], ["H", "2i", 0.2858, 0.392, 0.8787], ["H", "2i", 0.266, 0.1533, 0.9558], ["H", "2i", 0.3999, 0.9601, 0.1496], ["H", "2i", 0.419, 0.6145, 0.3571], ["H", "2i", 0.4275, 0.8753, 0.8306], ["H", "2i", 0.4772, 0.9817, 0.336], ["O", "2i", 0.3099, 0.6594, 0.0397], ["O", "2i", 0.374, 0.2687, 0.5008], ["N", "2i", 0.2461, 0.3502, 0.1185], ["N", "2i", 0.3433, 0.3373, 0.3642]], "relaxed_in": "r²SCAN+rVV10", "starting_structure": "a measured one from the Crystallography Open Database"}, "ground_state": {"method": "r²SCAN+rVV10", "program": "our DFT code", "energy_above_hull_meV_per_atom": 198, "magnetic_order": "none"}, "notes_on_the_results": {"notes": ["The remaining notes are on the crystal's structure and ground state.", "Its volume ends 7% smaller than in the measured structure from which it began. The calculation leaves out thermal and zero-point expansion.", "Another structure of this formula, in space group Pbca, made of separate C₄H₇ON molecules, lies 66 meV per atom below the crystal."]}, "run_times": {"this_property": ["Our DFT code, r²SCAN+rVV10 single point with density of states (52 atoms, 48 k-points, 504-point k-mesh for the density of states): 2.0 min on 16 vCPUs (Intel Xeon)."]}}